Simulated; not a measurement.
{"formula": "La4RuAg2", "space_group": "C2/m", "property": "optical response and colour of a metal", "method": {"name": "r²SCAN", "program": "dft", "known_error": "In our tests on 21 metals, its reflectance near 633 nm missed the measured one by 4 percentage points in the median, but by 19 to 28 in copper, TiN and AuAl₂, and in an earlier test by 38 in VN."}, "notes": ["The spectrum is that of independent particles, without local fields or spin–orbit coupling. The free electrons' damping isn't calculated, but taken as 0.1 eV. The transitions between bands are smeared by 0.1 eV, and their lifetimes, which would smooth peaks and dips, are left out.", "A reflectance is a flat surface's at normal incidence, and the colour is that of its mirror reflection in daylight. They and ε are means over polarisations. The film is free-standing and has that mean ε, and the sunlight is AM1.5G. The sphere is far smaller than the wavelength, and a value for a range is a mean over photon energy.", "r²SCAN puts the filled d bands of Ag too high, so any transitions from them begin too low, in a true metal by some tenths of an eV. r²SCAN misplaces the f levels of La, so the transitions from or to them are unreliable.", "The lowest plasmon is taken as the first energy at which ε₁ rises through zero with an ε₂ under 2, or under 5 if that zero is sharp. The strongest peak of energy loss can lie far higher. Over 8 eV ε₁ often grazes zero, so the plasmon can be many eV wide, and another zero could have counted. Its energy hasn't been tested against measurement."], "structure": {"cell": {"a": 14.552, "b": 4.916, "c": 6.08, "beta": 105.56}, "sites": [["La", "4i", 0.1385, 0, 0.7791], ["La", "4i", 0.4152, 0, 0.7396], ["Ru", "2a", 0, 0, 0], ["Ag", "4i", 0.2276, 0, 0.3329]], "relaxed_in": "r²SCAN", "starting_structure": "a calculated one from the Alexandria database"}, "values": {"unscreened_plasma_energy_of_free_electrons_eV": 2.66, "least_unscreened_plasma_energy_over_polarisations_eV": 2.49, "polarisation_of_plasmon_and_onset": "in the direction in which the crystal conducts best", "lowest_plasmon_eV": 11.05, "interband_onset_eV": null, "reflectance_percent": {"450 nm": 52, "550 nm": 52, "633 nm": 54, "650 nm": 55}, "permittivity_at_633_nm": {"ε1": -2.9, "ε2": 17}, "interband_ε2": {"0.5 eV": 76, "0.75 eV": 42, "1 eV": 32, "1.25 eV": 26, "1.5 eV": 25, "2 eV": 16, "3 eV": 11, "5 eV": 5.3}, "plasmonic_quality_−ε1/ε2_at_633_nm": 0.17, "colour_CIELAB": {"L*": 77, "a*": 2, "b*": 0, "C*": 2}, "sunlight_absorbed_by_an_opaque_piece_percent": 43, "daylight_through_a_10_nm_film_percent": 29, "width_of_hyperbolic_range_eV": 0.0, "absorption_of_a_small_sphere_in_water_um2_per_um3": {"400 to 700 nm": 19, "700 to 1350 nm": 5.9}, "mean_interband_ε2_from_800_to_2500_nm": 36}, "ground_state": {"method": "r²SCAN", "program": "dft", "energy_above_hull_meV_per_atom": 60, "magnetic_order": "none"}, "notes_on_the_results": {"notes": ["The free electrons' plasma energy is 2.66 eV (2.8 along b, 2.7 at 32° from a and 2.5 at 17° from c). The plasmon is given for light polarised in the direction in which the crystal conducts best. That polarisation's ε₁ first rises through zero at 2.38 eV, but with an ε₂ of 12 that is too damped to count as a plasmon. The lowest zero that is sharp, or has little loss, is the plasmon at 11.05 eV.", "For light polarised in the direction in which the crystal conducts best, the ε₂ of the transitions between bands is already over 1 at 0.3 eV, the lowest energy that is looked at, so no onset is given. A clear window, in which it stays under 1 just above the plasmon, is looked for only where the plasmon lies under 5 eV.", "At 633 nm, depending on the polarisation, the reflectance runs from 50 to 59%, a contrast of 9 points.", "The absorption of a small sphere of it in water has no strong, clear peak between 0.5 and 5 eV, but rises to 92 μm² per μm³ by 5 eV. The sphere's plasmon needs ε₁ near −3.5 and a small ε₂.", "From 0.69 eV to 1.54 eV, ε₁ is negative for one polarisation and positive for another, and that is the widest of several such stretches. But to count as hyperbolic it has to be larger in size than ε₂ in both, and no such range is 0.05 eV wide. Within that stretch it comes nearest at 1.36 eV, where ε is −4.7 + 20i along b and 4.6 + 30i at 4° from a."]}, "run_times": {"this_property": ["r²SCAN single point with independent-particle optics (7 atoms, 315 k-points, 160 bands, k·p interpolation between the k-points): 2.8 min on 4 vCPUs (AMD EPYC)."]}}